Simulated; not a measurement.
{"formula": "C20H20N6O8Zn", "space_group": "P-1", "property": "spin–orbit splittings at the band edges", "method": {"name": "r²SCAN with spin–orbit coupling", "program": "dft", "known_error": "In our tests on 11 semiconductors with no atom heavier than tellurium, r²SCAN's split-off energies were typically 5% under the measured ones (in Carrier and Wei, arXiv:cond-mat/0403409), while its gaps are usually too narrow, and its spin splittings have had only one test against measurement (Sakano et al., arXiv:1205.3005)."}, "notes": ["The bands, and so the gap, were made self-consistent with spin–orbit coupling, with no atom moved.", "The crystal has an inversion, which with time reversal keeps every level twofold, so no band's spins are split.", "Coordinates of k are in the reciprocal axes of the conventional cell.", "The remaining notes are on the crystal's structure and ground state.", "In a crystal of molecules, the gap in r²SCAN+rVV10 was typically 35 to 45% narrower than by G₀W₀ in our tests."], "values": {"r²SCAN_gap_without_the_coupling_eV": 2.85, "r²SCAN_gap_with_the_coupling_eV": 2.85, "valence_top_at": "near k = (0.49, −0.33, 0.21)", "conduction_bottom_at": "zone-boundary point k = (0, 0, 0.5)", "valence_spin_splitting_meV": 0, "valence_spin_splitting_coefficient_α_eV_Å": 0, "conduction_spin_splitting_meV": 0, "conduction_spin_splitting_coefficient_α_eV_Å": 0}, "structure": {"cell": {"a": 6.204, "b": 6.762, "c": 12.774, "alpha": 100.28, "beta": 92.47, "gamma": 113.64}, "sites": [["Zn", "1a", 0, 0, 0], ["C", "2i", 0.0348, 0.1084, 0.2419], ["C", "2i", 0.1303, 0.1495, 0.3475], ["C", "2i", 0.1885, 0.6779, 0.4054], ["C", "2i", 0.2122, 0.6582, 0.2062], ["C", "2i", 0.318, 0.6872, 0.3185], ["C", "2i", 0.3742, 0.2152, 0.3706], ["C", "2i", 0.401, 0.202, 0.1831], ["C", "2i", 0.4447, 0.2711, 0.6579], ["C", "2i", 0.4841, 0.2513, 0.4812], ["C", "2i", 0.4886, 0.7539, 0.7136], ["O", "2i", 0.0111, 0.4256, 0.8138], ["O", "2i", 0.1989, 0.8131, 0.9693], ["O", "2i", 0.2509, 0.2815, 0.9497], ["O", "2i", 0.3557, 0.7226, 0.1399], ["N", "2i", 0.166, 0.1297, 0.1605], ["N", "2i", 0.286, 0.7095, 0.5053], ["N", "2i", 0.3445, 0.2407, 0.5589], ["H", "2i", 0.0026, 0.6483, 0.3947], ["H", "2i", 0.0172, 0.1284, 0.4106], ["H", "2i", 0.1542, 0.9468, 0.7802], ["H", "2i", 0.114, 0.6735, 0.917], ["H", "2i", 0.1675, 0.339, 0.9049], ["H", "2i", 0.2527, 0.7717, 0.0336], ["H", "2i", 0.298, 0.6959, 0.699], ["H", "2i", 0.333, 0.2659, 0.7215], ["H", "2i", 0.3912, 0.2862, 0.9162], ["H", "2i", 0.5019, 0.2183, 0.1156]], "relaxed_in": "r²SCAN+rVV10", "starting_structure": "a measured one from the Crystallography Open Database"}, "ground_state": {"method": "r²SCAN+rVV10", "program": "dft", "energy_above_hull_meV_per_atom": 184, "magnetic_order": "none"}, "notes_on_the_results": {"notes": ["Without the coupling, neither edge is a threefold level that lies clear of the other bands, so no split-off energy is given."]}, "run_times": {"this_property": ["r²SCAN single point, 2 runs (55 atoms): 17 s (24 k-points) and 22 s (96 k-points) on 16 vCPUs (Intel Xeon).", "r²SCAN single point with band energies, 3 runs (55 atoms, 24 k-points): from 7 s (bands at 15 k-points) to 67 s (bands at 113 k-points) on 16 vCPUs, summing to 1.7 min.", "r²SCAN+SOC single point with band energies (55 atoms, 24 k-points, with a search for the band edges over many further k-points): 45 s on 16 vCPUs (Intel Xeon).", "Together these used 50 vCPU-minutes."]}}